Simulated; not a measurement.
{"formula": "Ba2MgIrO6", "space_group": "Fm-3m", "property": "infrared spectrum", "method": {"name": "r²SCAN, from the harmonic vibrations at Γ and the Born charges, with those charges from Berry phases, and with the electronic permittivity in HSE06", "program": "dft", "known_error": "In our tests of r²SCAN on 200 measured infrared and Raman lines of 41 crystals, half of the frequencies were within 1.6% and nine in ten within 7%, soft ones worst, but no intensity was compared with a measurement; none of those tests was on a magnet."}, "notes": ["In our tests HSE06's electronic permittivity was 5% below the measured one in MnO, and 7 to 25% below PBEsol+U's in four oxides.", "By symmetry, the optical modes are A1g + Eg + 2T2g, seen in Raman spectra alone; 4T1u, seen in infrared spectra alone; and T1g + T2u, seen in neither.", "Only a few kinds of bond are examined in naming a mode's motion, so it may also stretch others.", "The magnetic order has less symmetry than the atoms, and the modes are averaged over its domains, so any splitting that it causes is left out.", "The lines are at their harmonic, transverse frequencies. Stability away from Γ wasn't calculated. Intensities are areas, averaged over directions and for a mole of the formula as it's written. A relative one has the largest as 100, and is null where symmetry forbids the line. Only the main shares of the kinetic energy are given.", "The values leave out spin–orbit coupling.", "The remaining notes are on the crystal's structure and ground state.", "The magnetic orders were compared without spin–orbit coupling, which is strong on Ir, and can change which is lowest.", "r²SCAN can choose the wrong magnetic order, or give one to a crystal that really has none."], "caution": "Some of these results are doubtful; see the notes after them.", "structure": {"cell": {"a": 8.08}, "sites": [["Ba", "8c", 0.25, 0.25, 0.25], ["Mg", "4a", 0, 0, 0], ["Ir", "4b", 0.5, 0.5, 0.5], ["O", "24e", 0.26, 0, 0]], "relaxed_in": "r²SCAN", "starting_structure": "a calculated one from the Alexandria database"}, "values": {"infrared_active_lines": 4, "strongest_line_cm-1": 600, "its_intensity_km_per_mol": 3377, "total_intensity_km_per_mol": 9172, "highest_polar_longitudinal_frequency_cm-1": 700, "lines": [{"frequency_cm-1": 123, "symmetry": "T2g", "relative_intensity": null, "raman_active": true, "kinetic_energy": "Ba 100%"}, {"frequency_cm-1": 135, "symmetry": "T1u", "relative_intensity": 20, "raman_active": false, "kinetic_energy": "Ba 53%, Ir 33%"}, {"frequency_cm-1": 151, "symmetry": "T1g", "relative_intensity": null, "raman_active": false, "kinetic_energy": "O 100%"}, {"frequency_cm-1": 292, "symmetry": "T1u", "relative_intensity": 95, "raman_active": false, "kinetic_energy": "Mg 88%"}, {"frequency_cm-1": 296, "symmetry": "T2u", "relative_intensity": null, "raman_active": false, "kinetic_energy": "O 100%"}, {"frequency_cm-1": 354, "symmetry": "T1u", "relative_intensity": 57, "raman_active": false, "kinetic_energy": "O 67%, Ir 27%"}, {"frequency_cm-1": 389, "symmetry": "T2g", "relative_intensity": null, "raman_active": true, "kinetic_energy": "O 100%"}, {"frequency_cm-1": 541, "symmetry": "Eg", "relative_intensity": null, "raman_active": true, "kinetic_energy": "O 100%", "motion": "stretches Ir–O"}, {"frequency_cm-1": 600, "symmetry": "T1u", "relative_intensity": 100, "raman_active": false, "kinetic_energy": "O 93%", "motion": "stretches Ir–O"}, {"frequency_cm-1": 743, "symmetry": "A1g", "relative_intensity": null, "raman_active": true, "kinetic_energy": "O 100%", "motion": "stretches Ir–O"}]}, "ground_state": {"method": "r²SCAN", "program": "dft", "energy_above_hull_meV_per_atom": 0, "magnetic_order": "antiferromagnetic"}, "notes_on_the_results": {"notes": ["The second strongest line, at 292 cm⁻¹, is 95% as strong as the strongest, so a small error could make them change places.", "The Born charges, as means over directions and each element's atoms, are 2.76 for Ba, 3.39 for Mg, 5.43 for Ir and −2.39 for O. A line's dipole needn't follow from the mean Born charges, since their principal values run from −3.56 to −1.81 for O. A flat surface's strongest phonon polariton, at which the permittivity is −1, lies at 680 cm⁻¹.", "The remaining notes are on the crystal's structure and ground state.", "Without a U, the gap in r²SCAN of a compound with moments on an open d shell can be several times too narrow."]}, "run_times": {"this_property": ["r²SCAN finite-difference Γ-point phonons with their ground state (20 atoms, 150 k-points, spin-polarised): 2.7 min on 16 vCPUs (AMD EPYC).", "r²SCAN single point with Berry-phase polarisation, 13 runs (20 atoms, 245 k-points, spin-polarised): 9 to 50 s each on 16 vCPUs (AMD EPYC), summing to 5.1 min.", "HSE06 single point (20 atoms, 36 k-points, spin-polarised): 27 s on 16 vCPUs (AMD EPYC).", "HSE06 DFPT permittivity and Born charges with their ground state (20 atoms, 36 k-points, further k-points of its own for the field's response, spin-polarised): 4.2 min on 32 vCPUs (AMD EPYC).", "Together these used 4.4 vCPU-hours."]}}